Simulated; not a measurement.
{"formula": "FeCo2Ge2", "space_group": "Pmma", "property": "Bader charges", "method": {"name": "r²SCAN, with Bader's analysis of the density", "program": "our DFT code", "known_error": "In our tests on over 100 crystals, our DFT code's and VASP's mean charges of an element differed by 0.01 e in the median, and by about 0.3 e at most, in perchlorates, where our DFT code's match a calculation with all the electrons."}, "notes": ["Sites are numbered by element in the order of the structure's list, and are given only where an element's atoms differ by 0.05 e or more.", "A Bader charge is not an oxidation state: in a salt it's usually smaller, and in an alloy it also counts how the atoms share the space.", "Our own script averages the atoms' charges, and gives any maximum of the density on a bond between two like atoms of a non-metal or metalloid to those atoms.", "Electrons between the atoms, as in an electride, count as an atom's unless the density has a maximum there.", "The remaining notes are on the crystal's structure and ground state.", "r²SCAN puts the magnetic metals Cr, Fe and Co too low in energy beside many of their compounds, so one that has been made can seem unstable, most of all where that element is among its competing phases.", "r²SCAN can give a metal moments that are too large, or that the real one lacks, and can choose the wrong order."], "caution": "The crystal's structure or ground state is in some doubt; see the notes after the results.", "structure": {"cell": {"a": 4.974, "b": 3.788, "c": 6.719}, "sites": [["Fe", "2a", 0, 0, 0], ["Co", "2d", 0, 0.5, 0.5], ["Co", "2f", 0.25, 0.5, 0.165], ["Ge", "2e", 0.25, 0, 0.3828], ["Ge", "2f", 0.25, 0.5, 0.8044]], "relaxed_in": "r²SCAN", "starting_structure": "a calculated one from the Alexandria database"}, "values": {"mean_charges_e": {"Fe": 0.31, "Co": -0.15, "Ge": 0.0}, "charges_of_unlike_sites_e": {"Co1": -0.12, "Co2": -0.18, "Ge1": 0.09, "Ge2": -0.09}, "mean_basin_volumes_Å3": {"Fe": 11.4, "Co": 11.1, "Ge": 14.9}}, "ground_state": {"method": "r²SCAN", "program": "our DFT code", "energy_above_hull_meV_per_atom": 110, "magnetic_order": "ferromagnetic", "kind_of_order_is_decided_in_this_method": false}, "notes_on_the_results": {"notes": ["The remaining notes are on the crystal's structure and ground state.", "The magnetic order is undecided, since the lowest states are too close to rank with confidence."]}, "run_times": {"this_property": ["Our DFT code, r²SCAN single point with Bader charges (10 atoms, 704 k-points, spin-polarised): 58 s on 16 vCPUs (AMD EPYC)."]}}